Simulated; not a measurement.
{"formula": "Rb3Mg2PuCl9", "space_group": "P-3m1", "property": "band gap", "method": {"name": "HSE06, without phonons or spin–orbit coupling", "program": "dft", "known_error": "We have no test on such magnets, and in our tests on four magnetic dioxides of actinides HSE06 missed the measured gap by 0.3 eV on average."}, "notes": ["Spin–orbit coupling, which is left out, splits the 5f bands of plutonium, and may change this gap markedly.", "HSE06 with spin–orbit coupling isn't set up here for magnets.", "The remaining notes are on the crystal's structure and ground state.", "A partly filled 5f shell has several states in r²SCAN, and a calculation can end in one that is up to 0.1 eV per atom above the lowest, with another gap and another ranking of the magnetic orders. In our tests, r²SCAN put plutonium's dihalides, Pu₂Cl₅ and Pu₂Br₅ 50 to 150 meV per atom below mixtures of the metal and the trihalide. That is doubtful, since a study of the phase diagram of Pu and PuCl₃ found no lower chloride (Los Alamos report LADC-5728).", "r²SCAN puts the filled 5f levels of plutonium too high and the empty ones too low, so the real gap may be much wider than r²SCAN's, as it was by 1.5 to 2 eV in our tests of three dioxides.", "r²SCAN+rVV10 can choose the wrong magnetic order, or give one to a crystal that really has none."], "caution": "The crystal's structure or ground state is in some doubt; see the notes after the results.", "values": {"band_gap_eV": 1.41, "gap_type": "direct", "valence_top_at": "Γ", "conduction_bottom_at": "Γ", "least_direct_gap_eV": 1.41, "band_gap_with_spin_orbit_eV": null}, "structure": {"cell": {"a": 7.263, "c": 9.049}, "sites": [["Rb", "1a", 0, 0, 0], ["Rb", "2d", "1/3", "2/3", 0.3202], ["Mg", "2d", "1/3", "2/3", 0.8471], ["Pu", "1b", 0, 0, 0.5], ["Cl", "3e", 0.5, 0, 0], ["Cl", "6i", 0.1755, 0.8245, 0.6858]], "relaxed_in": "r²SCAN+rVV10", "starting_structure": "a calculated one from the Alexandria database"}, "ground_state": {"method": "r²SCAN+rVV10", "program": "dft", "energy_above_hull_meV_per_atom": 46, "band_gap_eV": 0.31, "band_gap_with_spin_orbit_eV": 0.0, "magnetic_order": "ferromagnetic", "kind_of_order_is_decided_in_this_method": false}, "notes_on_the_results": {"notes": ["Both edges belong to the majority spin.", "The remaining notes are on the crystal's structure and ground state.", "The ground state's moments on plutonium are the spins alone, without the orbital moments that spin–orbit coupling brings. The real moments on plutonium, and their order, may be quite different, or they may vanish.", "The magnetic order is undecided, since the lowest states are too close to rank with confidence.", "The gap depends on the order: in r²SCAN+rVV10 and on the same k-points, another state, with opposed spins and no net moment, has a gap that is 0.08 eV wider.", "A distortion to a lower symmetry shifts atoms by up to 0.01 Å, which is averaged out in the structure that is given."]}, "run_times": {"this_property": ["HSE06 single point with band energies, 2 runs (15 atoms, 18 k-points, bands at 5 k-points, spin-polarised): 6.9 to 7.9 min each on 16 vCPUs (Intel Xeon).", "PBEsol+U single point, 2 runs (15 atoms, 9 k-points, spin-polarised): 15 to 16 s each on 4 vCPUs (Intel Xeon).", "PBEsol+U search for the lowest filling of the orbitals (15 atoms, 9 k-points, spin-polarised, light settings): 14 s on 4 vCPUs (Intel Xeon).", "Together these used 4.0 vCPU-hours."]}}